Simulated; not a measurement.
{"defect": "interstitial O", "place": "2.9 Å inside the electrode from interface 1", "stack": "monoclinic HfO₂(010) between Pt(111) electrodes", "series": ["Interstitial O, in a stack of monoclinic HfO₂(010) between Pt(111) electrodes, by its depth", "Interstitial O inside the electrode, for monoclinic HfO₂ between electrodes, by the electrode"], "model": "The clean cell has 248 atoms and an area of 107 Å², with sides of 11.0 and 10.2 Å. It repeats the electrode and the oxide with no vacuum, so it's a shorted capacitor with two interfaces, whose outer planes of metal are 21.2 Å apart. The electrode is 5 atomic planes of fcc Pt(111). It's strained by +2.0% and −2.7% in the plane, to fit the oxide, which has r²SCAN's lattice. The oxide has its exact formula, with no further oxygen for the electrode. From interface 1 to 2, its planes of 8 cations have 8, 16, 16, 16, 16, 16, 16 and 8 O atoms before, between and after them. The learned potential PET-MAD annealed its faces from 2200 K, with springs that kept the electrode whole and the layers from mixing. r²SCAN took the lowest of 3 such stacks, tried 28 local disturbances on it (none of the last round lowered it by over 0.06 eV), and relaxed its atoms and period. It is one model, and a real interface has many structures.", "method": "Plane-wave PAW DFT, with waves that fade out about a cutoff of 510 eV and end at 561, a shifted 2×2×1 k-mesh and 0.2 eV of Gaussian smearing, extrapolated to none. The meta-GGA r²SCAN relaxed all the atoms. The screened hybrid HSE06, the meta-GGA LAK and the GGA PBEsol are single points on its structures. Each functional's last run had a search for lower electronic states, and a free spin unless a note says otherwise. A hybrid gives the oxide the widest gap of these, and is the least suited to the metal. The learned potential PET-MAD tried it in 14 voids of this region, and relaxed 25 more starts around the best. r²SCAN relaxed 4 of the resulting forms. Before r²SCAN's lowest form was chosen, another learned potential relaxed 64 distortions of the best so far, and r²SCAN relaxed 1 of the new forms that it gave. The lattice is the clean stack's. Every formation energy includes r²SCAN's step to a 4×4×1 mesh, which is +0.06 eV. The oxide's band edges are its bulk's in the same functional, lined up by the potential at its inner atoms. The cell is neutral, so any charge on the defect comes from the electrodes, whose Fermi level sets it. Every value is for this cell's 9.4 × 10¹³ defects per cm², with no correction to a lone defect. Inside the oxide that density favours smaller charges, lowers a positive defect's levels and raises a negative one's. No value has vibrations or temperature.", "known_errors": "Against 10 measured barriers for electrons, in stacks with stoichiometric interfaces, HSE06 was 1.34 eV off on average (42% of their size), mostly too low. That failed our check, as it did no better between like cases than predicting no change. Against 8 measured barriers for electrons, in stacks with oxidised interfaces, HSE06 was 0.80 eV off on average (25% of their size), mostly too low. That failed our check, as it did no better between like cases than predicting no change. A defect's shift of the barrier had the measured sign in 9 of 9 cases in HSE06, as a median over sites, though 7 of those medians were under 0.1 eV. No formation energy or size of a shift was checked. Where this model's barriers differ from a real gate's, a defect inside the oxide can take another charge there, and its energy differs by about its charge times that. In r²SCAN, doubling the cell's area (at one k-point) lowered the formation energies of charged defects inside the oxide by 0.07 to 0.21 eV in HfO₂ (four cases, averaging 3.5% of their mean size) and by 0.4 to 0.5 eV in SiO₂ (three, 23%). It moved two in amorphous Al₂O₃ by −0.1 and +0.7 eV, the second of which had rebuilt the small cell's glass, and two at an interface by up to 0.06 eV. A harder search, from other random starts, agreed within 0.02 eV in 22 of 23 sampled cases, and lowered one O vacancy in a glass by 1.4 eV (23%). Both used only PET-MAD. Further starts from another learned potential lowered 5 of 50 cases by over 0.1 eV, by a median of 0.4 eV (19%) and up to 4.8, and the method says whether this case had those. No search annealed, so a lower form can still be missed, above all in a glass.", "notes": ["The defect's forces on r²SCAN's structure reach 0.6 eV/Å in HSE06, so a relaxation of its own would lower that energy.", "With a free spin HSE06 makes a false magnet of this electrode (0.34 μB on its average atom), so its values here have no spin.", "With a free spin LAK makes a false magnet of this electrode (0.29 μB on its average atom), so its values here have no spin."], "conventions": "A formation energy exchanges atoms with O₂ molecules. Edges and peaks count from the Fermi level, and the near atoms' places from the defect, with z rising through the oxide from interface 1 to 2. The barrier runs from the Fermi level to the oxide's conduction edge. The bands' shift fades towards a far electrode because the two are shorted. The barrier's shift follows that of the bands back to the nearer interface, and a positive one raises the electrode's effective work function.", "formation_energy_eV": {"HSE06": 1.16, "LAK": 1.26, "r²SCAN": 1.09, "PBEsol": 1.09}, "electron_barrier_of_the_clean_interface_eV": {"HSE06": 2.74, "LAK": 2.38, "r²SCAN": 2.26, "PBEsol": 1.93}, "shift_of_that_barrier_eV": {"HSE06": 0.03, "LAK": 0.03, "r²SCAN": 0.02, "PBEsol": 0.02}, "agreement_of_the_functionals": {"formation_energy": "the same sign in all, with a spread of 0.17 eV, or 15% of its mean size", "shift_of_the_barrier": "within 0.02 eV of zero in some, with a spread of 0.01 eV"}, "relaxed_structure": {"r²SCAN": {"bonds_angstrom": {"O249": {"Pt63": 1.97, "Pt60": 2.0, "Pt59": 2.01, "Pt44": 2.02}}, "broken_bonds_angstrom": {"Pt44–Pt59": 3.31, "Pt44–Pt60": 3.32, "Pt44–Pt63": 3.26, "Pt59–Pt60": 3.39, "Pt60–Pt63": 3.2}, "largest_move_of_a_host_atom_angstrom": {"within 5 Å": 0.33, "beyond": 0.14}, "near_atoms_angstrom": {"O249": [0.0, 0.0, 0.0], "Pt63": [1.56, -1.03, 0.64], "Pt60": [0.18, 1.86, 0.72], "Pt59": [-1.56, -1.05, 0.72], "Pt44": [-0.02, -0.01, -2.02], "Pt56": [-2.53, 1.54, 0.5], "Pt41": [-1.23, 2.43, -1.73], "Pt47": [1.28, -2.42, -1.76], "Pt40": [-2.73, 0.0, -1.81], "Pt48": [2.74, -0.02, -1.79], "Pt45": [1.5, 2.42, -1.65], "Pt43": [-1.47, -2.43, -1.71], "Pt78": [1.55, 0.68, 2.89], "Pt64": [2.9, 1.57, 0.62], "Pt62": [-0.1, -3.32, 0.6], "Pt74": [-1.12, 0.7, 3.15], "Pt77": [0.1, -1.71, 3.07]}}}, "other_minima_without_the_electronic_search": {"r²SCAN": [{"eV_higher": 0.08, "bonded_to": "four Pt"}, {"eV_higher": 0.18, "bonded_to": "four Pt"}, {"eV_higher": 0.25, "bonded_to": "four Pt"}]}, "electrons": {"HSE06": {"oxide_edges_nearest_the_defect_in_the_clean_stack_eV": {"valence": -2.94, "conduction": 2.74}, "bader_charges": {"O249": -0.85, "Pt63": 0.23, "Pt60": 0.23, "Pt59": 0.18, "Pt44": 0.24}, "their_changes_from_the_clean_stack": {"Pt63": 0.24, "Pt60": 0.23, "Pt59": 0.22, "Pt44": 0.24}, "shift_of_the_oxide's_bands_eV_by_distance_from_that_interface": {"4 Å": 0.02, "7 Å": 0.02, "11 Å": 0.03, "14 Å": 0.03, "17 Å": 0.01}}, "LAK": {"oxide_edges_nearest_the_defect_in_the_clean_stack_eV": {"valence": -2.42, "conduction": 2.38}, "bader_charges": {"O249": -0.89, "Pt63": 0.22, "Pt60": 0.22, "Pt59": 0.17, "Pt44": 0.23}, "their_changes_from_the_clean_stack": {"Pt63": 0.23, "Pt60": 0.21, "Pt59": 0.2, "Pt44": 0.24}, "shift_of_the_oxide's_bands_eV_by_distance_from_that_interface": {"4 Å": 0.01, "7 Å": 0.02, "11 Å": 0.02, "14 Å": 0.02, "17 Å": 0.01}}, "r²SCAN": {"oxide_edges_nearest_the_defect_in_the_clean_stack_eV": {"valence": -2.32, "conduction": 2.26}, "bader_charges": {"O249": -0.84, "Pt63": 0.23, "Pt60": 0.23, "Pt59": 0.18, "Pt44": 0.23}, "their_changes_from_the_clean_stack": {"Pt63": 0.23, "Pt60": 0.22, "Pt59": 0.21, "Pt44": 0.23}, "spin_on_the_near_atoms_muB": 0.0, "shift_of_the_oxide's_bands_eV_by_distance_from_that_interface": {"4 Å": 0.01, "7 Å": 0.02, "11 Å": 0.02, "14 Å": 0.02, "17 Å": 0.01}}, "PBEsol": {"oxide_edges_nearest_the_defect_in_the_clean_stack_eV": {"valence": -2.05, "conduction": 1.93}, "bader_charges": {"O249": -0.78, "Pt63": 0.21, "Pt60": 0.21, "Pt59": 0.17, "Pt44": 0.21}, "their_changes_from_the_clean_stack": {"Pt63": 0.22, "Pt60": 0.21, "Pt59": 0.2, "Pt44": 0.21}, "spin_on_the_near_atoms_muB": 0.0, "shift_of_the_oxide's_bands_eV_by_distance_from_that_interface": {"4 Å": 0.01, "7 Å": 0.01, "11 Å": 0.02, "14 Å": 0.02, "17 Å": 0.01}}}, "run_times": ["survey of an interstitial's places with the learned potential PET-MAD (249 atoms): 118 s on 16 vCPUs (AMD EPYC).", "search of the defect's forms with the learned potential PET-MAD (249 atoms): 265 s on 16 vCPUs (AMD EPYC).", "relaxation with r²SCAN, 6 runs (248 to 249 atoms): 144 to 555 s each on 16 vCPUs (AMD EPYC, Intel Xeon).", "single point with r²SCAN, 4 runs (248 to 249 atoms): 288 to 944 s each on 32 vCPUs (AMD EPYC).", "relaxations with a learned potential, and not DFT (249 atoms): 12 s on one shared H100.", "single point with HSE06, 3 runs (248 to 249 atoms): 98 to 614 s each on one H200.", "single point with LAK (248 atoms): 2,996 s on 32 vCPUs (AMD EPYC).", "single point with LAK, 2 runs (248 to 249 atoms): 590 to 831 s each on 16 vCPUs (AMD EPYC).", "single point with PBEsol, 2 runs (248 to 249 atoms): 451 to 651 s each on 32 vCPUs (AMD EPYC)."]}